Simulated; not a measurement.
{"formula": "Mg3Si6P8", "space_group": "P4_332", "property": "effective masses", "method": {"name": "r²SCAN without spin–orbit coupling or phonons, as the bare bands' conductivity masses, averaged over each edge's carriers at 300 K", "program": "The DFT code and BoltzTraP2 26.3.1", "known_error": "We have no test on bands as narrow as its holes', whose masses depend strongly on the functional, and whose real carriers often hop as small polarons, while in our tests the electrons' masses of 12 semiconductors were 8% off HSE06's."}, "notes": ["The distance to the next band is the least at one k-point, among the states within 0.1 eV of the edge.", "Coordinates of k are in the reciprocal axes of the conventional cell.", "The remaining notes are on the crystal's structure and ground state.", "The gap in r²SCAN is typically 20 to 30% too narrow, by our tests."], "values": {"electron_mass_mₑ": 2.1, "electron_density_of_states_mass_mₑ": 5.4, "effective_density_of_conduction_states_at_300_K_per_cm3": 3.2e+20, "conduction_bottom_at": "X", "distance_to_the_next_conduction_band_eV": 0.0, "hole_mass_mₑ": 5.3, "hole_density_of_states_mass_mₑ": 7.8, "effective_density_of_valence_states_at_300_K_per_cm3": 5.4e+20, "valence_top_at": "near k = (0.17, 0.17, 0.17)", "distance_to_the_next_valence_band_eV": 0.0}, "structure": {"cell": {"a": 11.287}, "sites": [["Mg", "4a", 0.125, 0.125, 0.125], ["Mg", "8c", 0.4888, 0.4888, 0.4888], ["Si", "24e", 0.049, 0.3198, 0.4205], ["P", "8c", 0.3537, 0.3537, 0.3537], ["P", "24e", 0.1117, 0.1374, 0.3757]], "relaxed_in": "r²SCAN", "starting_structure": "a calculated one from the Open Quantum Materials Database"}, "ground_state": {"method": "r²SCAN", "program": "dft", "energy_above_hull_meV_per_atom": 8, "magnetic_order": "none"}, "notes_on_the_results": {"notes": ["Two bands meet at the conduction bottom, to within 5 meV."]}, "run_times": {"this_property": ["r²SCAN single point with band energies, 7 runs (68 atoms, 2×2×2 k-mesh): from 13 s (bands at 2 k-points) to 7.2 min (bands at 320 k-points) on 16 vCPUs (AMD EPYC), summing to 20 min.", "BoltzTraP2, band interpolation and Boltzmann transport (68 atoms, 21 bands, 148 irreducible k-points): 7 s on 4 vCPUs (AMD EPYC).", "Together these used 5.3 vCPU-hours."]}}